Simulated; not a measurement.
{"formula": "Sr2InTcO6", "space_group": "P2_1/c", "property": "band gap", "method": {"name": "HSE06, without phonons or spin–orbit coupling", "program": "dft", "known_error": "In our one test on a magnet of a 4d or 5d metal HSE06's gap was about 2 eV wider than the measured one, and in 44 magnetic insulators of 3d metals it missed by 0.7 eV on average."}, "notes": ["The least direct gap is taken within one spin.", "HSE06's band edges were sought on its k-mesh, at points where the ground state's bands lie at or near their edges, and where its own levels pointed to a narrower gap. So a place that symmetry doesn't fix is usually taken from those bands, and is only rough.", "HSE06 with spin–orbit coupling isn't set up here for magnets.", "Spin–orbit coupling, which is left out, may change this gap.", "Coordinates of k are in the reciprocal axes of the conventional cell.", "The remaining notes are on the crystal's structure and ground state.", "Without a U, r²SCAN can turn an insulating oxide or halide with moments into a metal.", "r²SCAN can give a metal moments that are too large, or that the real one lacks, and can choose the wrong order."], "caution": "Some of these results are doubtful; see the notes after them.", "values": {"band_gap_eV": 1.35, "gap_type": "indirect", "valence_top_at": "zone-boundary point k = (0.5, 0.5, −1)", "conduction_bottom_at": "zone-boundary point k = (0.5, 0, −1)", "least_direct_gap_eV": 1.52, "least_direct_gap_at": "near k = (0.5, 0.46, −1)", "band_gap_with_spin_orbit_eV": null}, "structure": {"cell": {"a": 5.709, "b": 5.72, "c": 9.877, "beta": 125.58}, "sites": [["Sr", "4e", 0.256, 0.0304, 0.7492], ["In", "2a", 0, 0, 0], ["Tc", "2d", 0.5, 0, 0.5], ["O", "4e", 0.1969, 0.0115, 0.2631], ["O", "4e", 0.2608, 0.7082, 0.0377], ["O", "4e", 0.3335, 0.2288, 0.0333]], "relaxed_in": "r²SCAN", "starting_structure": "a calculated one from the Alexandria database"}, "ground_state": {"method": "r²SCAN", "program": "dft", "energy_above_hull_meV_per_atom": 12, "band_gap_eV": 0.0, "magnetic_order": "ferromagnetic"}, "notes_on_the_results": {"notes": ["Both edges belong to the majority spin.", "HSE06 can hold up moments and open a false gap in a compound of a 4d or 5d metal that is really a metal, as many ruthenates and molybdates are.", "The structure was relaxed as a metal's, since r²SCAN leaves it no gap.", "The remaining notes are on the crystal's structure and ground state.", "The gap depends on the magnetic order: on the k-points of the final runs in r²SCAN, an order with opposed spins at +9.4 meV per Tc has a gap of about 0.3 eV, where the given order has none."]}, "run_times": {"this_property": ["HSE06 single point with band energies (20 atoms, 60 k-points, bands at 10 k-points, spin-polarised): 67 s on 16 vCPUs (AMD EPYC)."]}}